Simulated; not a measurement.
{"formula": "Li2FeSiO4", "space_group": "P2_1/c", "property": "lattice thermal conductivity", "of": {"temperature_K": 600}, "method": {"name": "the phonons' Boltzmann equation with three-phonon, four-phonon and isotope scattering but none by spins, and wave-like tunnelling between branches, on forces from r²SCAN+U", "program": "The DFT code, phono3py 4.13 and FourPhonon 1.3, with our own scripts for the force constants", "known_error": "In our test of r²SCAN near 300 K on 44 crystals that are bonded in three dimensions, it lay typically 13% above single crystals' measured values and 50% above polycrystals', and one in ten was off by a factor of 2. None of those was a metal or a magnet, or held hydrogen."}, "notes": ["The crystal is taken as perfectly ordered, and any mixing of its elements on one kind of site, as in a solid solution, would usually lower the conductivity, and greatly if their masses differ widely.", "The conductivity is a mean over directions, for the perfect lattice as it is at 0 K, whether or not that survives to this temperature.", "The force constants were fitted to the forces in 36 randomly displaced supercells, with Born charges found by perturbation theory with PBEsol+U, on the crystal as relaxed in that, with a U of 3.5 eV on Fe.", "The strongest bonds set the cubic forces' share, which says little of a loosely held atom.", "The carriers' medians are weighted by the heat that each mode carries, and that of the free path needn't be the product of the other two. These medians follow whichever modes still carry the heat, so more scattering can raise them.", "Branches are counted from the lowest at each wavevector.", "The phonons' mesh has 135 wavevectors, and a listed mode's share of the heat is that of all its equivalent wavevectors together. The modes nearest Γ also stand for the longer waves that the mesh misses, so their shares, and those of the lowest frequencies, depend on the mesh.", "Tunnelling between branches is in the conductivity, and is left out of the shares of the heat and of the medians.", "An element's sites are numbered in the order in which the structure lists them.", "The heat capacity and the diffusivity too are the vibrations' alone.", "Wavevectors q are in the reciprocal axes of the conventional cell.", "The remaining notes are on the crystal's structure and ground state.", "In our tests on oxides, the gap in r²SCAN with a U missed measured ones by 0.5 eV on average, and was about as often too wide as too narrow.", "r²SCAN+U can choose the wrong magnetic order, or give one to a crystal that really has none."], "caution": "The crystal's structure or ground state is in some doubt; see the notes after the results.", "values": {"conductivity_W_per_m_K": 4.2, "conductivity_by_axis_W_per_m_K": {"a": 4.8, "b": 3.7, "c": 3.6}, "principal_conductivities_W_per_m_K": [3.6, 3.7, 5.3], "isotopically_pure_conductivity_W_per_m_K": 4.2, "conductivity_in_100_nm_grains_W_per_m_K": 3.2, "conductivity_by_axis_within_one_100_nm_grain_W_per_m_K": {"a": 3.7, "b": 2.7, "c": 2.5}, "frequency_below_which_heat_is_carried_in_100_nm_grains_cm-1": {"50%": 79, "90%": 204}, "percent_of_heat_by_the_lowest_three_branches_in_100_nm_grains": 65, "lattice_thermal_diffusivity_mm2_per_s": 1.2, "isochoric_heat_capacity_MJ_per_m3_K": 3.54, "heat_carriers": {"median_free_path_nm": 28, "median_speed_km_per_s": 3.4, "median_lifetime_ps": 6.7, "percent_of_heat_capacity_that_carries_half_the_heat": 0.43}, "frequency_below_which_heat_is_carried_cm-1": {"50%": 66, "90%": 166}, "percent_of_heat_by_frequency_cm-1": {"0 to 50": 38, "50 to 75": 20, "75 to 100": 19, "100 to 125": 6, "125 to 150": 5, "150 to 175": 4, "175 to 200": 2, "200 to 225": 2, "225 to 250": 1, "over 250": 5}, "percent_of_heat_by_branch": {"1": 32, "2": 28, "3": 14, "4": 3, "5": 2, "6": 1, "7 to 96": 20}, "modes_that_carry_the_most_heat": [{"branch": 1, "at": "q = (1/5, 0, −1/3)", "equivalent_wavevectors": 2, "frequency_cm-1": 36, "speed_km_per_s": 3.3, "lifetime_ps": 50, "percent_of_heat": 6.0}, {"branch": 1, "at": "q = (0, 1/9, 0)", "equivalent_wavevectors": 2, "frequency_cm-1": 26, "speed_km_per_s": 3.4, "lifetime_ps": 63, "percent_of_heat": 5.0}, {"branch": 1, "at": "q = (1/5, 1/9, 0)", "equivalent_wavevectors": 4, "frequency_cm-1": 49, "speed_km_per_s": 3.8, "lifetime_ps": 15, "percent_of_heat": 3.7}, {"branch": 2, "at": "q = (0, 1/9, 0)", "equivalent_wavevectors": 2, "frequency_cm-1": 30, "speed_km_per_s": 4.0, "lifetime_ps": 34, "percent_of_heat": 3.6}, {"branch": 2, "at": "q = (1/5, 1/9, −1/3)", "equivalent_wavevectors": 4, "frequency_cm-1": 49, "speed_km_per_s": 3.6, "lifetime_ps": 14, "percent_of_heat": 3.3}, {"branch": 2, "at": "q = (1/5, 0, −1/3)", "equivalent_wavevectors": 2, "frequency_cm-1": 38, "speed_km_per_s": 3.4, "lifetime_ps": 25, "percent_of_heat": 3.3}, {"branch": 1, "at": "q = (1/5, 0, 0)", "equivalent_wavevectors": 2, "frequency_cm-1": 41, "speed_km_per_s": 3.9, "lifetime_ps": 19, "percent_of_heat": 3.1}, {"branch": 2, "at": "q = (1/5, 0, 0)", "equivalent_wavevectors": 2, "frequency_cm-1": 44, "speed_km_per_s": 4.0, "lifetime_ps": 16, "percent_of_heat": 2.9}], "heat_capacity_weighted_anharmonic_linewidth_percent_of_frequency": 3.7, "cubic_forces_at_classical_thermal_displacements_percent_of_harmonic": 24, "four_phonon_percent_of_heat_carrying_phonons_scattering": 11, "tunnelling_percent_of_conductivity": 18}, "structure": {"cell": {"a": 8.213, "b": 5.013, "c": 10.598, "beta": 130.09}, "sites": [["Li", "4e", 0.0016, 0.1921, 0.0863], ["Li", "4e", 0.4949, 0.2083, 0.3286], ["Fe", "4e", 0.2497, 0.2001, 0.4608], ["Si", "4e", 0.2493, 0.6914, 0.2913], ["O", "4e", 0.0333, 0.7016, 0.6132], ["O", "4e", 0.2481, 0.7154, 0.9388], ["O", "4e", 0.252, 0.1346, 0.7857], ["O", "4e", 0.4582, 0.6897, 0.8222]], "relaxed_in": "r²SCAN+U (U = 2.5 eV on Fe)", "starting_structure": "a calculated one from the Materials Project"}, "ground_state": {"method": "r²SCAN+U", "program": "dft", "energy_above_hull_meV_per_atom": 0, "magnetic_order": "antiferromagnetic"}, "notes_on_the_results": {"notes": ["The direction of the lowest principal value lies 6° from c.", "The forces are those of the antiferromagnetic state that was calculated, at 0 K. Its spins or orbitals then have less symmetry than the crystal, so the fit averages the force constants over their domains, and misses the harmonic forces by 0.3%. Heat that the spins carry is left out, and so is their scattering of phonons. That scattering would lower the lattice's part, above all where the spins are disordered. In our test at 300 K, MnF₂, MnO and MnTe, and NiO and Fe₂O₃ with a U, came out at 0.7 to 1.4 times their measured conductivities, but Cr₂O₃ at 3.4 times.", "The conductivity would be 11% higher without four-phonon scattering, and unchanged in the relaxation-time approximation.", "Our own correction for the longest sound waves, which phono3py's mesh samples poorly, gives 17% of the conductivity.", "The grains' walls are taken to scatter every phonon. The conductivity in grains includes 0.76 W/(m K) of tunnelling, which was calculated again with the walls' scattering added to the modes' widths. The values by axis within one grain include tunnelling.", "Tunnelling isn't calculated again for the mean values without four-phonon scattering and with one isotope of each element, but is held at 0.76 W/(m K).", "By the fitted force constants, the lowest optical mode at Γ is 105 cm⁻¹, moving the atoms mostly along c, with 66% of its kinetic energy on Fe and 23% on O (13% on O3); and the lowest mode of the waves that double the cell, at q = (1/2, 0, 1/2), is 68 cm⁻¹, with 40% of its kinetic energy on Fe, 37% on O (10% on O3) and 15% on Si. A mode can be low because its atoms are heavy, so these shares needn't show which atom is held most loosely.", "A separate calculation of its harmonic spectrum, by frozen waves, found no imaginary mode at its own wavevectors.", "The remaining notes are on the crystal's structure and ground state.", "The lowest calculated mixture of competing phases rests on the fitted energy of Fe, with which that metal's compounds are usually off by 0.1 eV for each of its atoms, and seldom by over 0.3. Alloys and other metal-rich compounds of Fe are left out in r²SCAN+U, and one of them might lower the mixture."]}, "run_times": {"this_property": ["Drawing of randomly displaced supercells: 7 s on 4 vCPUs (AMD EPYC).", "r²SCAN+U single point, 40 runs (spin-polarised): from 68 s (192 atoms, 4 k-points) to 6.4 min (320 atoms, 2 k-points) on 16 vCPUs, summing to 2.1 h.", "PBEsol+U single point, 3 runs (64 atoms, spin-polarised): from 30 s (18 k-points) to 80 s (72 k-points) on 16 vCPUs (Intel Xeon), summing to 2.5 min.", "PBEsol+U search for the lowest filling of the orbitals (64 atoms, 6 k-points, spin-polarised, light settings): 83 s on 16 vCPUs (Intel Xeon).", "PBEsol+U relaxation (64 atoms, 18 k-points, spin-polarised, 6 steps): 36 s on 16 vCPUs (Intel Xeon).", "PBEsol+U single point with band energies, 2 runs (64 atoms, 72 k-points, spin-polarised): 60 s (bands at 29 k-points) and 1.9 min (bands at 69 k-points) on 16 vCPUs (Intel Xeon).", "PBEsol+U DFPT permittivity and Born charges with their ground state (64 atoms, 30 k-points, further k-points of its own for the field's response, spin-polarised): 9.9 min on 16 vCPUs (Intel Xeon).", "phono3py and FourPhonon, phonon Boltzmann transport with three-phonon scattering and randomly sampled four-phonon processes, after a fit of force constants to given forces (32 atoms, 135 three-phonon q-points): 9.8 min on 16 vCPUs (AMD EPYC).", "Together these used 40 vCPU-hours."]}}